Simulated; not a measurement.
{"formula": "Eu2OI2", "space_group": "Ibam", "property": "magnetic ordering temperature, exchange couplings and magnons", "method": {"name": "r²SCAN+U (U = 5.4 eV on Eu) linear response, with a classical Monte Carlo", "program": "The DFT code and UppASD 6.0.2"}, "notes": ["These values belong to the calculated collinear order, which may well not be the real one, and another order would have others.", "The spins are turned slightly, with all the electrons free to relax, and the energy is mapped on E = −Σ J e·e over pairs of unit vectors, so a positive J favours parallel spins.", "The model leaves out anisotropy, which can hold a collinear order against a small gain.", "The Curie–Weiss temperature is much rougher than an ordering temperature, and can have the wrong sign where couplings compete.", "A coupling's neighbours are the number of such pairs that an atom of its first site has, on average.", "The values leave out spin–orbit coupling.", "The remaining notes are on the crystal's structure and ground state.", "r²SCAN can make the volume of a compound of divalent Eu 5% too small."], "caution": "Some of these results are doubtful; see the notes after them.", "structure": {"cell": {"a": 7.29, "b": 12.786, "c": 6.369}, "sites": [["Eu", "8j", 0.1755, 0.0909, 0], ["O", "4a", 0, 0, 0.25], ["I", "8j", 0.1512, 0.3502, 0]], "relaxed_in": "r²SCAN+rVV10", "starting_structure": "a calculated one from the Materials Project"}, "values": {"curie_temperature_K": null, "mean_field_temperature_K": null, "curie_weiss_temperature_K": 22, "model_keeps_the_order": false, "magnon_bandwidth_meV": null, "mean_spins_with_what_they_induce_μB": {"Eu": 7.0}, "chief_couplings": [{"pair": "Eu–Eu", "distance_Å": 3.46, "neighbours": 1, "J_meV": 2.57}, {"pair": "Eu–Eu", "distance_Å": 3.94, "neighbours": 2, "J_meV": 0.64}, {"pair": "Eu–Eu", "distance_Å": 4.08, "neighbours": 2, "J_meV": 0.72}, {"pair": "Eu–Eu", "distance_Å": 5.28, "neighbours": 2, "J_meV": 0.07}, {"pair": "Eu–Eu", "distance_Å": 5.28, "neighbours": 1, "J_meV": 0.0}, {"pair": "Eu–Eu", "distance_Å": 5.7, "neighbours": 2, "J_meV": 0.16}, {"pair": "Eu–Eu", "distance_Å": 6.48, "neighbours": 2, "J_meV": -0.28}]}, "ground_state": {"method": "r²SCAN+rVV10", "program": "dft", "energy_above_hull_meV_per_atom": 1, "magnetic_order": "ferromagnetic", "kind_of_order_is_decided_in_this_method": false}, "notes_on_the_results": {"notes": ["Europium's couplings are weak, so they can be sensitive to the PAW data, to the U, and to the orbitals on which that acts, which here are orthogonalised pseudo-atomic ones.", "In this calculation it is an insulator.", "All of one atom's couplings add up to: Eu +5.59 meV. The model fades them out between 7 and 14 Å, and each sum is of the faded ones, though the chief couplings are given whole.", "Cooled in UppASD, the model ends in another collinear order, 0.26 meV per spin below this order. That gain is 8.6% of the cooled state's energy. In that state the Eu–Eu pairs at 5.46 Å that are parallel in this order have a mean cosine of −1.00, and the Eu–Eu pairs at 6.48 Å that are parallel in this order have a mean cosine of −1.00.", "In a classical Monte Carlo (UppASD) the cooled state orders at 13 K, against 24 K in mean field. Since that state isn't the collinear order that was calculated, neither of its temperatures is given as a value. Couplings from small turns may not hold so far from the calculated order, so they suggest only that turning some spins would lower it.", "The response is on a k-mesh of 75 points, with a smearing of 0.05 eV.", "The remaining notes are on the crystal's structure and ground state.", "The magnetic order is undecided, since the lowest states are too close to rank with confidence.", "r²SCAN puts europium's filled 4f states too high, which often closes a gap, and then makes its magnetic order unreliable. In that functional the crystal's electrons nearly fill whole bands, so the real one may well be a semiconductor.", "r²SCAN+rVV10 can choose the wrong magnetic order in a metal."]}, "run_times": {"this_property": ["r²SCAN+U single point (10 atoms, 72 k-points, spin-polarised, light settings): 22 s on 4 vCPUs (AMD EPYC).", "r²SCAN+U single point with exchange couplings (10 atoms, 75 k-points, spin-polarised): 4.0 min on 8 vCPUs (Intel Xeon).", "UppASD, classical Heisenberg Monte Carlo temperature scan with the model's ground state (4 spins and 312 couplings per cell, supercells of some thousands of spins): 2.2 min on 2 vCPUs (AMD EPYC).", "Together these used 38 vCPU-minutes."]}}